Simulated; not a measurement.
{"property": "binding energies and charge levels of a defect pair", "host": "monoclinic HfO₂", "formula": "HfO2", "space_group": "P2_1/c", "defect": "an interstitial H next to an interstitial N", "symbol": "H_i–N_i", "method": "The defects' values and the gaps are calculated by DFT, and not measured. The main ones are the hybrid HSE06's, with PBE0's and r²SCAN's beside them where those were obtained. The program is the DFT code, a plane-wave PAW code, at 420 eV, with one mean-value k-point in each supercell. In every functional the cell is held at r²SCAN's lattice, and the host's sites and the distances between them are r²SCAN's. At each charge r²SCAN relaxed many starts in the small cell (sites, bonds made or broken, spins and random moves), and the best of those in the main cell. HSE06 then relaxed the best few at the charges that might be stable, with further starts where a carrier might settle on one atom. PBE0, whose gap is wider, relaxed HSE06's lowest states again. Charged cells have Kumagai and Oba's correction (Phys. Rev. B 89, 195205), by our own code, with the static permittivity. Band edges are the perfect crystal's in the same functional, a hybrid's from a coarse mesh plus r²SCAN's change to a fine one, and they aren't shifted to the measured gap. As a check of the size, r²SCAN's lowest structures were relaxed again in the large cell. There is no spin–orbit coupling, dispersion term or vibrational energy. Each run's spin is collinear and fixed. Open shells with no net spin were tried only on dangling bonds in a covalent crystal, or where some moments had turned over by themselves. Holes on separate anions were mostly tried only with parallel spins, so their net spin is undecided.", "known_error": "Against 60 measured levels of pairs, most of them in Si and none a deep one in an oxide, this method's HSE06 missed by 0.09 eV on average and by at most 0.42, so close levels or spins may be in the wrong order, and 14 of the 60 came out metastable or at or beyond a band's edge. Against 18 measured binding energies HSE06 missed by 0.21 eV on average and by at most 0.74, nearly always binding too strongly. Other functionals' values weren't checked against measurements. Levels in wide-gap oxides and nitrides are probably less sure, since they move with the share of exact exchange. The large cell moved about 95% of r²SCAN's levels and bindings by 0.09 eV or less, though it tends to move a layered host's further. Searching 61 defects again, with three times the random moves, found a lower state in HSE06 for 5 of them, by 0.2 to 0.5 eV, and at 7 of 183 stable charges.", "definitions": "The two parts are nearest neighbours of their kinds of site, and an interstitial lies beside its partner or on an atom beside it. A binding energy is the separate parts' energy less the pair's, so it's positive where they attract. At a fixed charge the parts share it in the cheapest way that their counted states allow, which may leave a hole (h⁺) or an electron (e⁻) to the crystal. At a given Fermi level each has its own stable charge, and electrons come and go at that level. A neutral defect is the lowest of its neutral state and its charged ones with their carriers given to the crystal, at the band's edge or self-trapped. Each charge has the lowest sites, shape and spin that were found for it, so a level may join states on unlike sites. Levels are thermodynamic. Stable charges, structures and unlabelled values are HSE06's. A level at or just beyond an edge is of a localised state, and may lie inside the real gap, above all where HSE06's is too narrow. Another functional's values are for the same charges, from its own valence band, and may lie outside its own gap. They're left out where no such state was obtained in it, or its lowest isn't counted. A state isn't counted if a carrier has over 30% of its weight spread on the far half of the atoms, so shallow, hydrogen-like levels are missing, and such a donor or acceptor shows as charged across the gap. Nor is one in which the host breaks down at an extreme charge, by joining its anions with more holes than the parts bring or by further atoms leaving their sites, though most that have a milder charge's shape do count, as do most pairs with v_O at +2. Such states weren't searched in full. A state's energy is its cell's less the perfect cell's, with its electrons exchanged at the valence band's top and no reservoir for its atoms. Its nearest atoms are in Å from its middle. An atom's moment is the spin in its share of the cell, which can be a neighbour's dangling bond's. A small v is a vacancy.", "notes_with_values_in_HSE06_unless_they_name_another_method": ["Some of these results are doubtful; see the notes after them."], "band_gap_eV": {"HSE06": 5.69, "PBE0": 6.45, "r2SCAN": 4.59}, "binding_energies": {"at_fixed_charge": [{"reaction": "H_i(+1) + N_i(+3) → H_i–N_i(+4)", "binding_eV": {"HSE06": -0.34, "PBE0": -0.34, "r2SCAN": -0.34, "r2SCAN_in_the_large_cell": -0.28}}, {"reaction": "H_i(+1) + N_i(+2) → H_i–N_i(+3)", "binding_eV": {"HSE06": -0.14, "PBE0": -0.14, "r2SCAN": -0.15, "r2SCAN_in_the_large_cell": -0.12}}, {"reaction": "H_i(+1) + N_i(+1) → H_i–N_i(+2)", "binding_eV": {"HSE06": 0.07, "PBE0": 0.07, "r2SCAN": 0.02, "r2SCAN_in_the_large_cell": 0.02}}, {"reaction": "H_i(+1) + N_i(-1) → H_i–N_i(0)", "binding_eV": {"HSE06": 1.0, "PBE0": 1.01, "r2SCAN": 1.0, "r2SCAN_in_the_large_cell": 1.0}}, {"reaction": "H_i(+1) + N_i(-3) → H_i–N_i(-2)", "binding_eV": {"HSE06": 1.88, "PBE0": 1.89, "r2SCAN": 1.86, "r2SCAN_in_the_large_cell": 1.84}}, {"reaction": "H_i(-1) + N_i(-3) → H_i–N_i(-4)", "binding_eV": {"HSE06": -0.3, "PBE0": -0.3, "r2SCAN": -0.31, "r2SCAN_in_the_large_cell": -0.33}}], "by_fermi_level_in_HSE06": [{"fermi_level": "the host's own trapped hole's", "reaction": "H_i(+1) + N_i(+3) → H_i–N_i(+4)", "binding_eV": {"HSE06": -0.34}}, {"fermi_level": "mid-gap", "reaction": "H_i(+1) + N_i(-1) → H_i–N_i(0)", "binding_eV": {"HSE06": 1.0}}, {"fermi_level": "the conduction band's bottom", "reaction": "H_i(-1) + N_i(-3) → H_i–N_i(-4)", "binding_eV": {"HSE06": -0.3}}], "between_neutral_defects_in_HSE06": {"binding_eV": {"HSE06": 3.87}, "with_their_carriers_in_the_crystal": []}}, "stable_charges_in_HSE06": [4, 3, 2, 0, -2, -4], "charge_transition_levels": [{"transition": "(+4/+3)", "above_valence_band_eV": {"HSE06": 0.73, "PBE0": 1.1, "r2SCAN": 0.05, "r2SCAN_in_the_large_cell": 0.09}, "below_conduction_band_in_HSE06_eV": 4.95}, {"transition": "(+3/+2)", "above_valence_band_eV": {"HSE06": 1.79, "PBE0": 2.18, "r2SCAN": 1.02, "r2SCAN_in_the_large_cell": 1.06}, "below_conduction_band_in_HSE06_eV": 3.9}, {"transition": "(+2/0)", "above_valence_band_eV": {"HSE06": 2.07, "PBE0": 2.46, "r2SCAN": 1.26, "r2SCAN_in_the_large_cell": 1.26}, "below_conduction_band_in_HSE06_eV": 3.61}, {"transition": "(0/-2)", "above_valence_band_eV": {"HSE06": 3.32, "PBE0": 3.71, "r2SCAN": 2.49, "r2SCAN_in_the_large_cell": 2.5}, "below_conduction_band_in_HSE06_eV": 2.36}, {"transition": "(-2/-4)", "above_valence_band_eV": {"HSE06": 5.14, "PBE0": 5.53, "r2SCAN": 4.33, "r2SCAN_in_the_large_cell": 4.33}, "below_conduction_band_in_HSE06_eV": 0.55}], "levels_of_metastable_charges_between": [{"transition": "(+2/+1)", "above_valence_band_eV": {"HSE06": 2.37, "r2SCAN": 1.45}, "below_conduction_band_in_HSE06_eV": 3.31}, {"transition": "(+1/0)", "above_valence_band_eV": {"HSE06": 1.77, "r2SCAN": 1.07}, "below_conduction_band_in_HSE06_eV": 3.91}, {"transition": "(0/-1)", "above_valence_band_eV": {"HSE06": 3.85, "r2SCAN": 2.9}, "below_conduction_band_in_HSE06_eV": 1.83}, {"transition": "(-1/-2)", "above_valence_band_eV": {"HSE06": 2.79, "r2SCAN": 2.08}, "below_conduction_band_in_HSE06_eV": 2.9}, {"transition": "(-3/-4)", "above_valence_band_eV": {"HSE06": 3.01}, "below_conduction_band_in_HSE06_eV": 2.68}], "parts_alone": {"H_i": {"stable_charges_in_HSE06": [1, -1], "charge_transition_levels": [{"transition": "(+1/-1)", "above_valence_band_eV": {"HSE06": 4.05, "PBE0": 4.44, "r2SCAN": 3.25, "r2SCAN_in_the_large_cell": 3.24}, "below_conduction_band_in_HSE06_eV": 1.63}], "levels_of_metastable_charges_between": [{"transition": "(+1/0)", "above_valence_band_eV": {"HSE06": 5.44, "r2SCAN": 4.51}, "below_conduction_band_in_HSE06_eV": 0.25}, {"transition": "(0/-1)", "above_valence_band_eV": {"HSE06": 2.67, "r2SCAN": 1.98}, "below_conduction_band_in_HSE06_eV": 3.02}]}, "N_i": {"stable_charges_in_HSE06": [3, 2, 1, 0, -1, -3], "charge_transition_levels": [{"transition": "(+3/+2)", "above_valence_band_eV": {"HSE06": 0.93, "PBE0": 1.31, "r2SCAN": 0.24, "r2SCAN_in_the_large_cell": 0.25}, "below_conduction_band_in_HSE06_eV": 4.75}, {"transition": "(+2/+1)", "above_valence_band_eV": {"HSE06": 2.0, "PBE0": 2.38, "r2SCAN": 1.19, "r2SCAN_in_the_large_cell": 1.19}, "below_conduction_band_in_HSE06_eV": 3.69}, {"transition": "(+1/0)", "above_valence_band_eV": {"HSE06": 2.51, "PBE0": 2.89, "r2SCAN": 1.64, "r2SCAN_in_the_large_cell": 1.66}, "below_conduction_band_in_HSE06_eV": 3.18}, {"transition": "(0/-1)", "above_valence_band_eV": {"HSE06": 2.57, "PBE0": 2.96, "r2SCAN": 1.85, "r2SCAN_in_the_large_cell": 1.84}, "below_conduction_band_in_HSE06_eV": 3.12}, {"transition": "(-1/-3)", "above_valence_band_eV": {"HSE06": 3.76, "PBE0": 4.15, "r2SCAN": 2.92, "r2SCAN_in_the_large_cell": 2.92}, "below_conduction_band_in_HSE06_eV": 1.93}], "levels_of_metastable_charges_between": [{"transition": "(-1/-2)", "above_valence_band_eV": {"HSE06": 4.48, "r2SCAN": 3.51}, "below_conduction_band_in_HSE06_eV": 1.21}, {"transition": "(-2/-3)", "above_valence_band_eV": {"HSE06": 3.04, "r2SCAN": 2.33}, "below_conduction_band_in_HSE06_eV": 2.65}]}}, "states": [{"method": "HSE06", "charge": 4, "stable_for_fermi_levels_eV": [0.0, 0.73], "net_spin_μB": 0, "structure": "One H lies between the sites, with 1 O at 0.97 Å. One N lies between the sites, with 2 O at 1.24 to 1.25 Å and 2 Hf at 2.45 to 2.70 Å. Those two atoms are 3.53 Å apart.", "energy_eV": {"HSE06": -402.557}, "of_which_Kumagai_Oba_correction_eV": 1.815, "nearest_atoms": ["H 0.27 1.42 -1.02", "N -0.27 -1.42 1.02", "O -0.03 0.68 -0.45", "O -0.57 -0.52 1.81", "O -0.88 -2.48 1.28", "O -0.68 3.02 -1.20", "Hf -2.02 1.59 -0.51", "O 1.70 2.68 0.44", "O 1.75 -2.59 0.44", "O -0.68 -2.15 -1.27", "O 2.11 2.57 -2.14", "Hf 1.09 -1.14 -1.01", "O 0.32 -0.42 -2.86", "Hf 0.73 1.34 1.62", "Hf -2.68 -1.44 2.23", "O 1.21 -2.59 3.05", "O 2.12 -0.01 0.68", "O 2.62 0.06 -1.94", "Hf 1.49 1.10 -3.59", "Hf 1.06 4.17 -0.98", "O -1.14 2.10 1.41", "O -0.24 2.16 -3.83"], "next_state_found": {"method": "HSE06", "higher_by_eV": {"HSE06": 0.11}, "net_spin_μB": 0, "structure": "One H lies between the sites, with 1 O at 0.98 Å. One N lies between the sites, with 2 O at 1.24 to 1.26 Å and 2 Hf at 2.48 to 2.68 Å. Those two atoms are 3.06 Å apart."}}, {"method": "HSE06", "charge": 3, "stable_for_fermi_levels_eV": [0.73, 1.79], "net_spin_μB": 1, "structure": "One N lies between the sites, with 2 O at 1.34 to 1.35 Å and 3 Hf at 2.40 to 2.92 Å. One H lies between the sites, with 1 O at 0.97 Å. Those two atoms are 3.51 Å apart. Its largest moments, in μB, are 0.66 on N, 0.15 on O and 0.12 on O.", "energy_eV": {"HSE06": -401.825}, "of_which_Kumagai_Oba_correction_eV": 1.059, "nearest_atoms": ["N 0.27 1.42 -1.00", "H -0.27 -1.42 1.00", "O 0.05 -0.67 0.46", "O 0.56 0.56 -1.99", "O 0.88 2.59 -1.27", "O 0.70 -3.01 1.23", "O -1.67 -2.65 -0.43", "Hf 2.03 -1.57 0.53", "Hf -1.04 1.16 0.99", "O -2.09 -2.55 2.16", "O -1.77 2.62 -0.41", "O 0.68 2.22 1.33", "Hf 2.60 1.46 -2.16", "O -0.29 0.43 2.87", "Hf -0.69 -1.27 -1.63", "O -2.11 0.02 -0.66", "O -1.23 2.61 -3.03", "Hf -1.04 -4.15 0.99", "O -2.59 -0.04 1.95", "O 1.15 -2.10 -1.38", "Hf -1.47 -1.07 3.60", "Hf -0.74 4.15 -1.64"], "next_state_found": {"method": "HSE06", "higher_by_eV": {"HSE06": 0.17}, "net_spin_μB": 1, "structure": "One H lies between the sites, with 1 O at 0.97 Å. One N lies between the sites, with 2 O at 1.34 to 1.36 Å and 4 Hf at 2.41 to 2.93 Å. Those two atoms are 3.07 Å apart. Its largest moments, in μB, are 0.67 on N, 0.14 on O and 0.11 on O."}}, {"method": "HSE06", "charge": 2, "stable_for_fermi_levels_eV": [1.79, 2.07], "net_spin_μB": 0, "structure": "One N lies between the sites, with 1 H at 1.03 Å, 2 O at 1.41 Å and 3 Hf at 2.45 to 2.94 Å. One H lies between the sites, with 1 N at 1.03 Å and 5 O at 1.93 to 2.12 Å. Those two atoms are 1.03 Å apart.", "energy_eV": {"HSE06": -400.034}, "of_which_Kumagai_Oba_correction_eV": 0.52, "nearest_atoms": ["N -0.35 0.19 -0.33", "H 0.35 -0.19 0.33", "O 0.11 1.47 -0.68", "O -0.22 -0.65 -1.46", "O -0.12 0.96 1.95", "O -0.71 -1.81 1.00", "O 2.17 -1.22 -0.02", "Hf 1.79 0.23 -1.53", "Hf -1.85 -0.16 1.62", "O -2.57 1.35 0.24", "O 2.55 1.31 0.17", "Hf 1.06 -2.80 1.21", "O 1.70 -1.30 2.59", "Hf 1.08 2.47 1.27", "O -2.06 1.37 -2.38", "Hf -1.48 -2.46 -0.91"], "next_state_found": {"method": "HSE06", "higher_by_eV": {"HSE06": 0.02}, "net_spin_μB": 0, "structure": "One N lies between the sites, with 2 O at 1.43 to 1.48 Å and 2 Hf at 2.17 to 2.47 Å. One H lies between the sites, with 1 O at 0.97 Å. Those two atoms are 3.50 Å apart."}}, {"method": "HSE06", "charge": 1, "stable_for_fermi_levels_eV": null, "net_spin_μB": 1, "structure": "One N lies between the sites, with 1 H at 1.04 Å, 1 O at 1.34 Å and 4 Hf at 2.19 to 2.82 Å. One H lies between the sites, with 1 N at 1.04 Å and 1 O at 1.57 Å. Those two atoms are 1.04 Å apart. Its largest moments, in μB, are 0.62 on N and 0.18 on O.", "energy_eV": {"HSE06": -397.661}, "of_which_Kumagai_Oba_correction_eV": 0.167}, {"method": "HSE06", "charge": 0, "stable_for_fermi_levels_eV": [2.07, 3.32], "net_spin_μB": 0, "structure": "One N lies 0.99 Å from a 3-fold site of O, with 1 H at 1.01 Å, 1 O at 1.45 Å and 3 Hf at 2.20 to 2.79 Å. One H lies between the sites, with 1 N at 1.01 Å and 2 O at 1.83 to 1.97 Å. Those two atoms are 1.01 Å apart.", "energy_eV": {"HSE06": -395.888}, "of_which_Kumagai_Oba_correction_eV": 0, "nearest_atoms": ["N -0.27 -0.38 -0.20", "H 0.27 0.38 0.20", "O -0.74 -1.15 0.94", "O 1.25 1.40 1.36", "Hf -2.29 0.28 0.35", "Hf 0.67 -2.38 -0.17", "O 1.70 1.30 -1.25", "O -1.21 1.99 -0.27", "Hf 0.22 -0.17 2.67", "O 0.04 -1.93 -2.22", "O 1.72 -1.24 1.57", "Hf 0.61 2.91 -0.06", "Hf 2.85 0.26 0.37", "O -1.48 0.92 2.23", "Hf 1.03 -0.20 -2.66", "O 2.26 -1.23 -1.07", "O -2.90 -1.22 -1.04"], "next_state_found": {"method": "HSE06", "higher_by_eV": {"HSE06": 0.08}, "net_spin_μB": 0, "structure": "One H lies between the sites, with 1 N at 1.02 Å and 2 O at 1.85 to 1.99 Å. One N lies 0.58 Å from a 3-fold site of O, with 1 H at 1.02 Å, 1 O at 1.43 Å and 3 Hf at 2.18 to 2.25 Å. Those two atoms are 1.02 Å apart. Of the host's other atoms, these have drawn together: Hf–O from 3.75 to 2.87 Å. Of the host's other atoms, these have drawn apart: O–Hf from 2.14 to 2.92 Å."}}, {"method": "HSE06", "charge": -1, "stable_for_fermi_levels_eV": null, "net_spin_μB": 1, "structure": "One N lies between the sites, with 1 H at 1.01 Å, 4 O at 2.07 to 2.58 Å and 3 Hf at 2.21 to 2.32 Å. One H lies between the sites, with 1 N at 1.01 Å and 4 O at 1.88 to 2.26 Å. Those two atoms are 1.01 Å apart. Its largest moments, in μB, are 0.55 on N and 0.34 on O.", "energy_eV": {"HSE06": -392.033}, "of_which_Kumagai_Oba_correction_eV": 0.008}, {"method": "HSE06", "charge": -2, "stable_for_fermi_levels_eV": [3.32, 5.14], "net_spin_μB": 0, "structure": "One O lies between the sites, with 3 Hf at 2.10 to 2.16 Å, 1 N at 2.32 Å and 5 O at 2.41 to 2.70 Å. One N lies 0.90 Å from a 3-fold site of O, with 1 H at 1.00 Å, 3 Hf at 2.06 to 2.16 Å and 5 O at 2.32 to 2.66 Å. One H lies between the sites, with 1 N at 1.00 Å, 3 O at 1.99 to 2.31 Å and 1 Hf at 2.24 Å.", "energy_eV": {"HSE06": -389.243}, "of_which_Kumagai_Oba_correction_eV": 0.176, "nearest_atoms": ["O -0.60 -1.13 1.32", "N 0.14 0.13 -0.48", "H 0.47 1.00 -0.84", "O 0.84 2.82 -1.57", "Hf -1.24 0.85 0.87", "Hf 1.25 -1.47 0.40", "Hf -1.61 -1.22 3.23", "Hf -0.88 -1.10 -1.94", "O 0.44 0.15 -2.89", "Hf 2.06 1.35 -2.38", "O 0.39 2.15 1.16", "O -0.71 0.63 2.97", "O 0.54 -3.35 0.97", "O 2.75 -0.06 -0.92", "O -2.45 -2.75 1.94", "O -2.97 -0.15 1.74", "O -2.47 -0.15 -0.90", "O 0.74 -2.29 -1.50", "O 0.04 -2.34 3.65", "O -1.97 2.39 -0.66", "O -1.95 -2.75 -0.69"], "next_state_found": {"method": "HSE06", "higher_by_eV": {"HSE06": 0.04}, "net_spin_μB": 0, "structure": "One N lies between the sites, with 1 H at 1.01 Å, 3 Hf at 2.14 to 2.17 Å and 6 O at 2.37 to 2.73 Å. One H lies between the sites, with 1 N at 1.01 Å, 3 O at 1.97 to 2.17 Å and 1 Hf at 2.36 Å. Those two atoms are 1.01 Å apart. Of the host's other atoms, these have drawn together: Hf–O from 3.73 to 2.68 Å."}}, {"method": "HSE06", "charge": -3, "stable_for_fermi_levels_eV": null, "net_spin_μB": 1, "structure": "One O lies between the sites, with 3 Hf at 2.05 to 2.24 Å, 4 O at 2.40 to 2.59 Å and 1 N at 2.46 Å. One H lies between the sites, with 3 O at 1.83 to 2.18 Å and 1 Hf at 2.12 Å. One N lies between the sites, with 4 Hf at 2.11 to 2.19 Å and 5 O at 2.44 to 2.72 Å. A 3-fold site of O is empty, 1.37 Å from the O, 3.70 Å from the H and 1.13 Å from the N. Its largest moments, in μB, are 0.59 on H and 0.13 on O.", "energy_eV": {"HSE06": -381.968}, "of_which_Kumagai_Oba_correction_eV": 0.433}, {"method": "HSE06", "charge": -4, "stable_for_fermi_levels_eV": [5.14, 5.69], "net_spin_μB": 0, "structure": "One O lies between the sites, with 3 Hf at 2.06 to 2.23 Å, 4 O at 2.39 to 2.60 Å and 1 N at 2.45 Å. One H lies between the sites, with 2 Hf at 1.97 to 1.98 Å and 4 O at 2.14 to 2.24 Å. One N lies between the sites, with 4 Hf at 2.11 to 2.18 Å and 5 O at 2.44 to 2.73 Å. A 3-fold site of O is empty, 1.36 Å from the O, 4.03 Å from the H and 1.13 Å from the N.", "energy_eV": {"HSE06": -378.963}, "of_which_Kumagai_Oba_correction_eV": 0.856, "nearest_atoms": ["O 0.27 -0.35 -1.39", "H 0.47 2.88 1.09", "N -0.57 -1.65 0.51", "Hf -1.56 -0.01 -0.51", "Hf 0.83 -2.31 -0.92", "Hf 0.96 2.77 -0.82", "Hf 0.53 4.79 1.60", "O -0.82 3.63 2.62", "Hf 0.58 -0.32 1.73", "O 2.34 3.87 0.65", "O 1.74 1.24 0.49", "Hf -1.96 -2.56 1.92", "Hf 1.30 -0.27 -3.36", "O -0.09 4.49 -0.37", "O 0.36 -2.05 -3.06", "O -0.74 -1.30 2.91", "O -1.04 0.90 1.33", "O -0.86 1.90 -1.12", "O 2.15 -1.34 0.71", "Hf 2.75 2.34 2.08", "O -3.10 -1.31 0.67", "O 2.15 1.27 -2.11", "O 2.62 -1.32 -1.89", "O 1.68 3.83 3.30", "O -0.71 -3.62 -1.34", "O 1.22 1.23 3.14"], "next_state_found": {"method": "HSE06", "higher_by_eV": {"HSE06": 0.03}, "net_spin_μB": 0, "structure": "One O lies between the sites, with 3 Hf at 2.05 to 2.24 Å, 4 O at 2.39 to 2.58 Å and 1 N at 2.45 Å. One H lies between the sites, with 2 Hf at 1.91 to 2.07 Å and 3 O at 2.10 to 2.16 Å. One N lies between the sites, with 4 Hf at 2.12 to 2.18 Å and 5 O at 2.43 to 2.74 Å. A 3-fold site of O is empty, 1.39 Å from the O, 3.62 Å from the H and 1.11 Å from the N."}}], "search": {"charges_tried": [-6, -5, -4, -3, -2, -1, 0, 1, 2, 3, 4, 5, 6, 7, 8], "r2SCAN_relaxations_in_the_small_cell": 932, "r2SCAN_relaxations_in_the_main_cell": 106, "HSE06_relaxations": 54}, "host_crystal": {"lattice": "relaxed in r²SCAN", "primitive_cell_Å": ["5.1140 0.0000 -0.0063", "0.0000 5.1815 0.0000", "-0.8642 0.0000 5.2243"], "atoms_Å": ["Hf 0.8923 0.2168 1.5230", "Hf 3.3574 4.9648 3.6950", "Hf 3.7896 2.8075 1.0828", "Hf 0.4602 2.3740 4.1351", "O -0.1845 3.8465 2.7241", "O 4.4343 1.3350 2.4938", "O 4.0022 1.2557 5.1060", "O 0.2476 3.9258 0.1120", "O 1.6318 0.8613 3.4243", "O 2.6180 4.3202 1.7937", "O 2.1859 3.4521 4.4058", "O 2.0639 1.7294 0.8121"], "static_permittivity_in_r2SCAN_xx_yy_zz": [19.8, 18.3, 15.0], "supercells": {"small": {"atoms": 96, "nearest_image_Å": 10.6}, "main": {"atoms": 144, "nearest_image_Å": 12.4, "matrix": [[-1, 2, -1], [1, 2, 1], [2, -1, -1]], "k_point": [0.23, -0.23, -0.208]}, "large": {"atoms": 288, "nearest_image_Å": 15.9}}}, "notes_on_the_results": {"notes_with_values_in_HSE06_unless_they_name_another_method": ["H_i–N_i(-2) is metastable: in r²SCAN the same atoms are 0.31 eV lower as another defect, which isn't counted and wasn't itself searched. There: One O lies between the sites, with 3 Hf at 2.08 to 2.16 Å, 5 O at 2.34 to 2.66 Å and 1 N at 2.38 Å. One H lies between the sites, with 1 N at 1.01 Å, 3 O at 2.08 to 2.38 Å and 1 Hf at 2.45 Å. One N lies 0.57 Å from a 3-fold site of O, with 1 H at 1.01 Å, 3 Hf at 2.10 to 2.24 Å and 6 O at 2.38 to 2.72 Å. Of the host's other atoms, these have drawn together: O–Hf from 3.73 to 2.83 Å.", "H_i–N_i(-2) has more of the host's atoms off their sites than at 0, so its further carriers may be held by the rearranged host as much as by the defect.", "H_i–N_i(-4) has more of the host's atoms off their sites than at 0, so its further carriers may be held by the rearranged host as much as by the defect.", "H_i–N_i(-4) fits a point charge poorly, so its correction may be off by 0.2 eV, by a rough estimate.", "In r²SCAN, at some Fermi levels, the atoms of H_i–N_i are lower as another defect of charge -2, which isn't counted. There: One O lies between the sites, with 3 Hf at 2.08 to 2.16 Å, 5 O at 2.34 to 2.66 Å and 1 N at 2.38 Å. One H lies between the sites, with 1 N at 1.01 Å, 3 O at 2.08 to 2.38 Å and 1 Hf at 2.45 Å. One N lies 0.57 Å from a 3-fold site of O, with 1 H at 1.01 Å, 3 Hf at 2.10 to 2.24 Å and 6 O at 2.38 to 2.72 Å. Of the host's other atoms, these have drawn together: O–Hf from 3.73 to 2.83 Å.", "N_i(-3) is metastable: in r²SCAN the same atoms are 0.70 eV lower as another defect, which isn't counted and wasn't itself searched. There: One O lies between the sites, with 3 Hf at 2.05 to 2.20 Å and 5 O at 2.36 to 2.62 Å. One N lies on a 4-fold site of O, with 4 Hf at 2.08 to 2.23 Å and 2 O at 2.63 to 2.70 Å. Those two atoms are 3.03 Å apart. Of the host's other atoms, these have drawn together: O–Hf from 3.73 to 2.62 Å.", "N_i(-3) has more of the host's atoms off their sites than at -1, so its further carriers may be held by the rearranged host as much as by the defect.", "In r²SCAN, at some Fermi levels, the atoms of N_i are lower as another defect of charge -3, which isn't counted. There: One O lies between the sites, with 3 Hf at 2.05 to 2.20 Å and 5 O at 2.36 to 2.62 Å. One N lies on a 4-fold site of O, with 4 Hf at 2.08 to 2.23 Å and 2 O at 2.63 to 2.70 Å. Those two atoms are 3.03 Å apart. Of the host's other atoms, these have drawn together: O–Hf from 3.73 to 2.62 Å.", "In HSE06 the host traps a hole by itself, 0.10 eV from the band's edge, so a further one that a defect holds no more than 0.05 eV deeper isn't counted."]}, "run_times": ["search of many r²SCAN relaxations, four at a time, in the small cell, 20 runs (97 to 98 atoms): 2,230 to 5,720 s each on 16 vCPUs (AMD EPYC, Intel Xeon).", "r²SCAN relaxation, in the main cell, 107 runs: 79 to 780 s each on 8 vCPUs (AMD EPYC, Intel Xeon).", "HSE06 band edges, in the primitive cell (12 atoms): 17 s on 32 vCPUs (AMD EPYC).", "r²SCAN band edges, in the primitive cell, 2 runs (12 atoms): 8 to 42 s each on 32 vCPUs (AMD EPYC).", "HSE06 relaxation, in the main cell, 55 runs: 7 to 40 s each on one H100.", "HSE06 relaxation, in the main cell, which ended unfinished: 42 s on one H100.", "r²SCAN relaxation, in the large cell: 94 s on 32 vCPUs (AMD EPYC).", "r²SCAN relaxation, in the large cell, 7 runs: 8 to 16 s each on one H100.", "PBE0 relaxation, in the main cell, 8 runs: 7 to 13 s each on one H100.", "PBE0 band edges, in the primitive cell (12 atoms): 15 s on 32 vCPUs (AMD EPYC)."]}